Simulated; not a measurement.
{"formula": "Mn2VGa", "space_group": "Fm-3m", "property": "relaxed structure and ground state", "method": {"name": "r²SCAN", "program": "dft", "in_general": "The crystal is relaxed with density functional theory in a plane-wave PAW code, using r²SCAN, a meta-GGA functional, with spin. DFT starts from a learned potential's guess (PET-MAD or PET-OMat) where that lies near the starting structure, and from the starting structure too where the guess goes far. A few collinear magnetic orders are tried wherever a moment survives, and the relaxation keeps the starting symmetry unless such an order lowers it. All this is at 0 K, for perfectly ordered crystals, without zero-point energy, spin–orbit coupling, a Hubbard U or long-range dispersion forces.", "caveats": ["In our tests r²SCAN made most magnetic metals' net moments too large, a few by over half. A weak moment can be several times too large, and even a large one may not be real."]}, "notes": ["In our tests r²SCAN made most magnetic metals' net moments too large, a few by over half. A weak moment can be several times too large, and even a large one may not be real."], "structure": {"cell": {"a": 6.052}, "sites": [["Mn", "8c", 0.25, 0.25, 0.25], ["V", "4a", 0, 0, 0], ["Ga", "4b", 0.5, 0.5, 0.5]], "relaxed_in": "r²SCAN", "starting_structure": "a calculated one from the Materials Project", "before_relaxation": {"space_group": "Fm-3m", "cell": {"a": 6.058}, "sites": [["Mn", "8c", 0.25, 0.25, 0.25], ["V", "4a", 0, 0, 0], ["Ga", "4b", 0.5, 0.5, 0.5]]}}, "values": {"volume_Å3_per_atom": 13.85, "density_g_per_cm3": 6.91, "formation_energy_eV_per_atom": -0.311, "cohesive_energy_eV_per_atom": 3.8, "band_gap_eV": 0.0, "magnetic_order": "ferrimagnetic", "net_spin_moment_μB_per_formula_unit": 4.44, "largest_atomic_spin_moment_μB": 3.38}, "notes_on_the_results": {"notes": ["Relaxed Mn₂VGa: space group Fm-3m, 4 atoms in the primitive cell, 13.85 Å³ per atom, 6.91 g/cm³", "Neighbours: Mn has 4 Ga at 2.62 Å, 4 V at 2.62 Å and 6 Mn at 3.03 Å. V has 8 Mn at 2.62 Å and 6 Ga at 3.03 Å. Ga has 8 Mn at 2.62 Å and 6 V at 3.03 Å.", "Formation energy: −0.311 eV per atom, from antiferromagnetic δ-Mn (space group Im-3m, lower in r²SCAN than its usual form), bcc V (space group Im-3m) and α-Ga (space group Cmce).", "Magnetism: ferrimagnetic, with a net moment of 4.44 μB per formula unit (μ₀M = 0.934 T). Spins are opposed in all of the Mn–V pairs at 2.62 Å and in none of the Mn–Mn pairs at 3.03 Å. The moments within atomic spheres, whose radii are about 0.4 of each atom's shortest bond and so grow with it, are Mn 3.38, V −2.01, Ga −0.04 μB.", "This is the lowest state found from eight collinear starts. On the structure relaxed from parallel spins, rougher runs with fewer k-points give the states these energies in meV per Mn or V atom, by the share of pairs that are opposed: this order (all of Mn–V at 2.62 Å and none of Mn–Mn at 3.02 Å), 0; 3/4 of Mn–V at 2.62 Å and half of Mn–Mn at 3.02 Å (1.3 μB on V), +175; 2/3 of Mn–Mn at 3.02 Å (no moment on V), +246. Some spins of a parallel start turned over by themselves, so there is no relaxed parallel state to compare with. The list leaves out further states, from +333 up.", "Band gap (r²SCAN): none, so it is a metal. The density of states at the Fermi level, averaged over about 0.1 eV, is 0.49 per eV per atom. Its spin polarisation is 5%, in favour of the minority spin."]}, "run_times": {"this_calculation": ["r²SCAN single point, 2 runs (spin-polarised): 6 s (4 atoms, 6×6×6 k-mesh) and 20 s (8 atoms, 256 k-points, light settings) on 4 vCPUs (Intel Xeon).", "r²SCAN relaxation (4 atoms, 9×9×9 k-mesh, spin-polarised, 5 steps): 11 s on 4 vCPUs (Intel Xeon).", "r²SCAN relaxation, 2 runs (spin-polarised): 6 s (4 atoms, 16×16×16 k-mesh, 5 steps) and 6 s (8 atoms, 392 k-points, 7 steps) on 16 vCPUs (AMD EPYC).", "r²SCAN single point, 8 runs (spin-polarised): from 5 s (4 atoms, 8×8×8 k-mesh, light settings) to 22 s (8 atoms, 864 k-points) on 4 vCPUs, summing to 94 s.", "r²SCAN single point with band energies (4 atoms, 16×16×16 k-mesh, bands at 132 k-points, spin-polarised): 32 s on 4 vCPUs (Intel Xeon).", "Together these used 14 vCPU-minutes."]}}